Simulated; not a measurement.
{"molecule": "RhCp(CO)(PMe3)", "what": "How carbonyl(cyclopentadienyl)(trimethylphosphine)rhodium ionises, takes up an electron and breaks into ions, in the gas", "formula": "C9H14OPRh", "ligands": {"Cp": "cyclopentadienyl", "CO": "carbonyl", "PMe3": "trimethylphosphine"}, "about": "Each species is calculated as one molecule in vacuum, in its lowest form found. Molecules are chosen to fill series, and some have never been made.", "series": ["The ions of MCp(CO)(PMe3), in the gas", "The ions of RhCp(CO)L (L neutral), in the gas", "Ions by the loss of Cp from MCp(CO)(PMe3), in the gas", "Ions by the loss of Cp from RhCp(CO)L (L neutral), in the gas", "Ions by the loss of CO from MCp(CO)(PMe3), in the gas", "Ions by the loss of CO from RhCp(CO)L (L neutral), in the gas", "Ions by the loss of PMe3 from MCp(CO)(PMe3), in the gas", "Ions by the loss of L from RhCp(CO)L (L neutral), in the gas"], "method": {"program": "PySCF 2.15.1, with density fitting. Our own code converges most of its orbitals, by direct minimisation, moves the atoms, and does some of its sums in a faster order.", "structures": "Relaxed in ωB97X-D3(BJ) and def2-TZVP (def2-SVP on C and H past 12 atoms), with core potentials beyond Kr, and with diffuse s and p functions for an anion. Differences of its forces gave the harmonic vibrations. Hirshfeld's charges and spins rest on spherical, spin-restricted Hartree–Fock atoms in their ground configurations, with fractional fillings.", "search": "A neutral's shapes, conformers and spins were searched with the learned potential OrbMol-v2, and then with DFT. Each ion was relaxed in its likely spins, first in def2-SVP, from the neutral's structure, from forms that the potential proposed and, with up to 8 atoms, from stretched and bent ones. It's the lowest form that any start reached, even if its bonds changed. Other isomers weren't searched for, and may lie lower.", "energies": "Differences of single points on those structures, with all electrons and scalar relativity (X2C), in x2c-TZVPPall with diffuse s, p and d functions (on H, x2c-TZVPall with a diffuse s). Each electronic state is the lowest found in ωB97X-D3(BJ), and the other methods start from it. Open shells are unrestricted, and so is a singlet where that was found to lower it. The main method is ωB97M-V, whose VV10 term is added after convergence, and B2GP-PLYP is a double hybrid. Each species has the spin that is lowest in ωB97M-V, unless all three other functionals put another lower. PBE0, and r²SCAN more so, tend to spread a hole or an extra electron too widely, which makes such ions too stable. An anion counts only if it holds its electron, in ωB97M-V and at its own structure, since the energy of one that doesn't depends on the basis.", "shared_terms": "Every method's value includes the same spin–orbit shift, from two-component X2C with Boettger's screening, in a split-valence basis, with 30% exact and 70% non-collinear Slater exchange, whose spin part is scaled where a transition metal's spin would otherwise change. In tests that scaling itself lowered a state by up to 0.14 eV (2% of an ionisation energy), and which states had it isn't recorded. The shift can also miss much of a degenerate level's lowering, which matters most in small radicals of heavy metals. Adiabatic values and thresholds are for 0 K, with the same unscaled zero-point energies. Vertical ones have none. An affinity is positive where the anion lies below the neutral.", "neutrals_whose_search_was_refined_in_PBE0-D3(BJ)_in_dft": ["RhCp(CO)(PMe3)", "Cp", "RhCp(PMe3)", "CO", "RhCp(CO)", "PMe3"]}, "checks_against_measurements": ["On 24 measured vertical ionisation energies of transition metals' compounds (d⁰ and d¹⁰ halides and oxides, metallocenes and two carbonyls), ωB97M-V is off by a mean of 0.22 eV (2.3%), which passes the limit of 5% that was set beforehand, as do its trends. It had no case like this one, so this counts as unchecked.", "On 23 measured adiabatic ionisation energies of transition metals' compounds (small oxides, carbonyls, Cp compounds and three monofluorides), ωB97M-V is off by a mean of 0.22 eV (2.9%), which passes the limit of 5% that was set beforehand, as do its trends. It had no case like this one, so this counts as unchecked.", "On 36 measured adiabatic electron affinities of transition metals' compounds (mostly oxides and carbonyls, with only two halides), ωB97M-V is off by a mean of 0.20 eV (9.8%), which passes the limit of 12% that was set beforehand, as do its trends. It had no case like this one, so this counts as unchecked.", "On 14 measured vertical detachment energies (two thirds of them of metal halides' closed-shell anions), ωB97M-V is off by a mean of 0.13 eV (2.7%), but that is too few to judge. It gave no value for 1 more. Its mean signed error is -2.0%, and its largest is 0.22 eV. Its differences between related molecules are 17% off, and 5 of the 5 that are clearly not zero have the right sign. The other methods' mean errors are PBE0-D3(BJ) 11.1% on 14, r²SCAN-D4 15.0% on 14, B2GP-PLYP-D3(BJ) 5.4% on 14, CCSD(T) 1.2% on 14.", "On 16 measured thresholds of dissociative ionisation (of halomethanes, three hydrides and three carbonyls), ωB97M-V is off by a mean of 0.25 eV (2.1%), which passes the limit of 3% that was set beforehand, as do its trends. It had no case like this one, so this counts as unchecked.", "Vertical affinities and the other thresholds have no check of their own."], "check_of_the_search": "120 of these molecules, of up to 25 atoms, were drawn at random and calculated again from other starts, with twice the search. Of 63 main-group ones, 59 kept their ionisation energies and adiabatic affinity within 0.05 eV (about 0.5% of an ionisation energy), and in 1 a value changed by over 0.2 eV or only one search found the ion. Of 57 with a transition metal, 54 kept their ionisation energies and adiabatic affinity within 0.05 eV (about 0.5% of an ionisation energy), and in none a value changed by over 0.2 eV or only one search found the ion.", "check_in_a_second_code": "Psi4 1.11 repeated ωB97M-V's single points for 56 small molecules drawn at random, from its own first guess and with no search for the electronic state. Of 99 adiabatic ionisation energies and affinities, 88 agree within 0.02 eV (about 0.2% of an ionisation energy, or 1% of an affinity), and 9 differ by over 0.1 eV. In 8 of those Psi4's total energies are the higher, as they would be if it stopped in a higher state. The median difference is 0.3 meV. ", "doubts": ["Some of these results are doubtful; see the notes after them."], "ionisation": {"vertical_ionisation_energy": {"eV": {"ωB97M-V": 6.67, "PBE0-D3(BJ)": 6.58, "r²SCAN-D4": 6.57, "B2GP-PLYP-D3(BJ)": 6.76}, "agreement": "They agree on its sign, and span 0.19 eV (3% of ωB97M-V's).", "of_which_eV": {"spin–orbit": -0.01}}, "adiabatic_ionisation_energy": {"eV": {"ωB97M-V": 6.29, "PBE0-D3(BJ)": 6.26, "r²SCAN-D4": 6.31, "B2GP-PLYP-D3(BJ)": 6.53}, "agreement": "They agree on its sign, and span 0.27 eV (4% of ωB97M-V's).", "of_which_eV": {"zero-point": 0.02, "spin–orbit": -0.01}}, "the_ion's_relaxation_from_the_neutral's_structure_in_ωB97M-V_eV": -0.4, "the_orbital_that_is_emptied_in_ωB97M-V": {"percent_on": {"C 2p": 52, "Rh 4d": 36, "O 2p": 6}, "rms_radius_Å": 2.1, "without_that_electron_it_is_a": "doublet"}}, "attachment": {"adiabatic_electron_affinity": {"eV": {"ωB97M-V": -0.16, "PBE0-D3(BJ)": -0.11, "r²SCAN-D4": 0.05, "B2GP-PLYP-D3(BJ)": -0.11}, "agreement": "They leave its sign open, as one is within 0.05 eV of zero, and span 0.21 eV (131% of ωB97M-V's).", "of_which_eV": {"zero-point": 0.14, "spin–orbit": 0.0}}, "anion's_vertical_detachment_energy": {"eV": {"ωB97M-V": 0.7, "PBE0-D3(BJ)": 0.71, "r²SCAN-D4": 0.76, "B2GP-PLYP-D3(BJ)": 0.77}, "agreement": "They agree on its sign, and span 0.07 eV (10% of ωB97M-V's).", "of_which_eV": {"spin–orbit": 0.0}}, "the_extra_electron's_orbital_in_the_relaxed_anion_in_ωB97M-V": {"percent_on": {"Rh 4d": 37, "C 2p": 30, "P 3p": 8, "C 2s": 5, "P 3s": 5, "O 2p": 5, "beyond the free atoms' filled and partly filled shells": 6}, "rms_radius_Å": 2.3, "without_that_electron_it_is_a": "singlet"}, "notes": ["At the neutral's structure, RhCp(CO)(PMe3)⁻ isn't bound in these calculations, so no vertical affinity is given.", "In ωB97M-V the anion lies above the neutral and a free electron, so it's at best metastable.", "With its dipole of 3.7 D in ωB97M-V, the neutral may hold an electron very weakly at its own structure, farther out than these bases reach."]}, "breaking": {"a_threshold_is": "The least energy that an electron has to bring, for two parts at rest in their lowest forms. An ion can appear later than that, since no barrier or rate of breaking is calculated, and attachment happens only at the molecule's resonances, which aren't calculated either. A negative threshold means that the step gives out energy. To break a bond into neutrals or an ion pair, an electron usually has to excite the molecule first, which can take several eV more than the energy given. Only the breaks that are listed were calculated, and another, such as one within a ligand or the loss of H2 or HX, may need less.", "breaks": [{"parts": [{"species": "Rh(CO)(PMe3)", "name": "carbonyl(trimethylphosphine)rhodium", "spins": {"Rh(CO)(PMe3)": "doublet", "Rh(CO)(PMe3)⁺": "singlet", "Rh(CO)(PMe3)⁻": "singlet"}, "in_ωB97M-V_eV": {"adiabatic ionisation energy": 6.17, "adiabatic electron affinity": 0.78}}, {"species": "Cp", "name": "cyclopentadienyl radical", "spins": {"Cp": "doublet", "Cp⁺": "triplet", "Cp⁻": "singlet"}, "in_ωB97M-V_eV": {"adiabatic ionisation energy": 8.32, "adiabatic electron affinity": 1.78}}], "thresholds": [{"bond dissociation energy at 0 K": "RhCp(CO)(PMe3) → Rh(CO)(PMe3) + Cp", "eV": {"ωB97M-V": 3.6, "PBE0-D3(BJ)": 3.69, "r²SCAN-D4": 3.83, "B2GP-PLYP-D3(BJ)": 4.09}, "agreement": "They agree on its sign, and span 0.49 eV (14% of ωB97M-V's).", "of_which_eV": {"zero-point": -0.21, "spin–orbit": -0.08}}, {"dissociative ionisation": "e⁻ + RhCp(CO)(PMe3) → Rh(CO)(PMe3)⁺ + Cp + 2 e⁻", "eV": {"ωB97M-V": 9.77, "PBE0-D3(BJ)": 9.72, "r²SCAN-D4": 9.79, "B2GP-PLYP-D3(BJ)": 10.2}, "agreement": "They agree on its sign, and span 0.48 eV (5% of ωB97M-V's).", "of_which_eV": {"zero-point": -0.18, "spin–orbit": 0.0}, "dissociation_energy_of_RhCp(CO)(PMe3)⁺_into_these_in_ωB97M-V_eV": 3.48}, {"dissociative ionisation": "e⁻ + RhCp(CO)(PMe3) → Rh(CO)(PMe3) + Cp⁺ + 2 e⁻", "eV": {"ωB97M-V": 11.92, "PBE0-D3(BJ)": 11.93, "r²SCAN-D4": 12.03, "B2GP-PLYP-D3(BJ)": 12.27}, "agreement": "They agree on its sign, and span 0.35 eV (3% of ωB97M-V's).", "of_which_eV": {"zero-point": -0.13, "spin–orbit": -0.08}, "dissociation_energy_of_RhCp(CO)(PMe3)⁺_into_these_in_ωB97M-V_eV": 5.63}, {"dissociative attachment": "e⁻ + RhCp(CO)(PMe3) → Rh(CO)(PMe3)⁻ + Cp", "eV": {"ωB97M-V": 2.83, "PBE0-D3(BJ)": 2.65, "r²SCAN-D4": 2.5, "B2GP-PLYP-D3(BJ)": 2.56}, "agreement": "They agree on its sign, and span 0.33 eV (12% of ωB97M-V's).", "of_which_eV": {"zero-point": -0.25, "spin–orbit": 0.0}, "dissociation_energy_of_RhCp(CO)(PMe3)⁻_into_these_in_ωB97M-V_eV": 2.67}, {"dissociative attachment": "e⁻ + RhCp(CO)(PMe3) → Rh(CO)(PMe3) + Cp⁻", "eV": {"ωB97M-V": 1.82, "PBE0-D3(BJ)": 1.95, "r²SCAN-D4": 2.14, "B2GP-PLYP-D3(BJ)": 2.25}, "agreement": "They agree on its sign, and span 0.43 eV (24% of ωB97M-V's).", "of_which_eV": {"zero-point": -0.21, "spin–orbit": -0.08}, "dissociation_energy_of_RhCp(CO)(PMe3)⁻_into_these_in_ωB97M-V_eV": 1.66}, {"ion pair": "e⁻ + RhCp(CO)(PMe3) → Rh(CO)(PMe3)⁺ + Cp⁻ + e⁻", "eV": {"ωB97M-V": 7.99, "PBE0-D3(BJ)": 7.99, "r²SCAN-D4": 8.1, "B2GP-PLYP-D3(BJ)": 8.37}, "agreement": "They agree on its sign, and span 0.38 eV (5% of ωB97M-V's).", "of_which_eV": {"zero-point": -0.18, "spin–orbit": 0.0}}]}, {"parts": [{"species": "RhCp(PMe3)", "name": "(cyclopentadienyl)(trimethylphosphine)rhodium", "spins": {"RhCp(PMe3)": "triplet", "RhCp(PMe3)⁺": "doublet", "RhCp(PMe3)⁻": "doublet"}, "in_ωB97M-V_eV": {"adiabatic ionisation energy": 5.67, "adiabatic electron affinity": 0.7}}, {"species": "CO", "name": "carbon monoxide", "spins": {"CO": "singlet", "CO⁺": "doublet"}, "in_ωB97M-V_eV": {"adiabatic ionisation energy": 14.21}, "notes": ["No form of CO⁻ was found that holds its electron and lies less than 1 eV above CO, in ωB97X-D3(BJ) and without zero-point energy."]}], "thresholds": [{"bond dissociation energy at 0 K": "RhCp(CO)(PMe3) → RhCp(PMe3) + CO", "eV": {"ωB97M-V": 2.34, "PBE0-D3(BJ)": 2.64, "r²SCAN-D4": 2.82, "B2GP-PLYP-D3(BJ)": 3.04}, "agreement": "They agree on its sign, and span 0.70 eV (30% of ωB97M-V's).", "of_which_eV": {"zero-point": -0.13, "spin–orbit": -0.01}}, {"dissociative ionisation": "e⁻ + RhCp(CO)(PMe3) → RhCp(PMe3)⁺ + CO + 2 e⁻", "eV": {"ωB97M-V": 8.01, "PBE0-D3(BJ)": 8.26, "r²SCAN-D4": 8.49, "B2GP-PLYP-D3(BJ)": 8.59}, "agreement": "They agree on its sign, and span 0.58 eV (7% of ωB97M-V's).", "of_which_eV": {"zero-point": -0.09, "spin–orbit": -0.01}, "dissociation_energy_of_RhCp(CO)(PMe3)⁺_into_these_in_ωB97M-V_eV": 1.72}, {"dissociative ionisation": "e⁻ + RhCp(CO)(PMe3) → RhCp(PMe3) + CO⁺ + 2 e⁻", "eV": {"ωB97M-V": 16.55, "PBE0-D3(BJ)": 16.62, "r²SCAN-D4": 16.65, "B2GP-PLYP-D3(BJ)": 17.07}, "agreement": "They agree on its sign, and span 0.52 eV (3% of ωB97M-V's).", "of_which_eV": {"zero-point": -0.13, "spin–orbit": -0.01}, "dissociation_energy_of_RhCp(CO)(PMe3)⁺_into_these_in_ωB97M-V_eV": 10.26}, {"dissociative attachment": "e⁻ + RhCp(CO)(PMe3) → RhCp(PMe3)⁻ + CO", "eV": {"ωB97M-V": 1.64, "PBE0-D3(BJ)": 2.0, "r²SCAN-D4": 2.04, "B2GP-PLYP-D3(BJ)": 2.0}, "agreement": "They agree on its sign, and span 0.40 eV (24% of ωB97M-V's).", "of_which_eV": {"zero-point": -0.22, "spin–orbit": -0.02}, "dissociation_energy_of_RhCp(CO)(PMe3)⁻_into_these_in_ωB97M-V_eV": 1.48}, {"ion pair": "e⁻ + RhCp(CO)(PMe3) → RhCp(PMe3)⁻ + CO⁺ + e⁻", "eV": {"ωB97M-V": 15.85, "PBE0-D3(BJ)": 15.97, "r²SCAN-D4": 15.88, "B2GP-PLYP-D3(BJ)": 16.03}, "agreement": "They agree on its sign, and span 0.18 eV (1% of ωB97M-V's).", "of_which_eV": {"zero-point": -0.21, "spin–orbit": -0.02}}]}, {"parts": [{"species": "RhCp(CO)", "name": "carbonyl(cyclopentadienyl)rhodium", "spins": {"RhCp(CO)": "singlet", "RhCp(CO)⁺": "doublet", "RhCp(CO)⁻": "doublet"}, "in_ωB97M-V_eV": {"adiabatic ionisation energy": 6.74, "adiabatic electron affinity": 1.44}}, {"species": "PMe3", "name": "trimethylphosphine", "spins": {"PMe3": "singlet", "PMe3⁺": "doublet"}, "in_ωB97M-V_eV": {"adiabatic ionisation energy": 7.79}, "notes": ["No form of PMe3⁻ was found that holds its electron and lies less than 1 eV above PMe3, in ωB97X-D3(BJ) and without zero-point energy."]}], "thresholds": [{"bond dissociation energy at 0 K": "RhCp(CO)(PMe3) → RhCp(CO) + PMe3", "eV": {"ωB97M-V": 2.47, "PBE0-D3(BJ)": 2.64, "r²SCAN-D4": 2.72, "B2GP-PLYP-D3(BJ)": 2.9}, "agreement": "They agree on its sign, and span 0.43 eV (17% of ωB97M-V's).", "of_which_eV": {"zero-point": -0.11, "spin–orbit": -0.01}}, {"dissociative ionisation": "e⁻ + RhCp(CO)(PMe3) → RhCp(CO)⁺ + PMe3 + 2 e⁻", "eV": {"ωB97M-V": 9.21, "PBE0-D3(BJ)": 9.41, "r²SCAN-D4": 9.53, "B2GP-PLYP-D3(BJ)": 9.79}, "agreement": "They agree on its sign, and span 0.58 eV (6% of ωB97M-V's).", "of_which_eV": {"zero-point": -0.07, "spin–orbit": -0.01}, "dissociation_energy_of_RhCp(CO)(PMe3)⁺_into_these_in_ωB97M-V_eV": 2.92}, {"dissociative ionisation": "e⁻ + RhCp(CO)(PMe3) → RhCp(CO) + PMe3⁺ + 2 e⁻", "eV": {"ωB97M-V": 10.26, "PBE0-D3(BJ)": 10.22, "r²SCAN-D4": 10.24, "B2GP-PLYP-D3(BJ)": 10.58}, "agreement": "They agree on its sign, and span 0.36 eV (4% of ωB97M-V's).", "of_which_eV": {"zero-point": -0.12, "spin–orbit": -0.01}, "dissociation_energy_of_RhCp(CO)(PMe3)⁺_into_these_in_ωB97M-V_eV": 3.97}, {"dissociative attachment": "e⁻ + RhCp(CO)(PMe3) → RhCp(CO)⁻ + PMe3", "eV": {"ωB97M-V": 1.02, "PBE0-D3(BJ)": 1.14, "r²SCAN-D4": 1.08, "B2GP-PLYP-D3(BJ)": 1.26}, "agreement": "They agree on its sign, and span 0.24 eV (24% of ωB97M-V's).", "of_which_eV": {"zero-point": -0.16, "spin–orbit": -0.01}, "dissociation_energy_of_RhCp(CO)(PMe3)⁻_into_these_in_ωB97M-V_eV": 0.86}, {"ion pair": "e⁻ + RhCp(CO)(PMe3) → RhCp(CO)⁻ + PMe3⁺ + e⁻", "eV": {"ωB97M-V": 8.82, "PBE0-D3(BJ)": 8.71, "r²SCAN-D4": 8.59, "B2GP-PLYP-D3(BJ)": 8.94}, "agreement": "They agree on its sign, and span 0.35 eV (4% of ωB97M-V's).", "of_which_eV": {"zero-point": -0.17, "spin–orbit": -0.01}}]}], "notes": ["In ωB97M-V the lowest dissociative ionisation here is e⁻ + RhCp(CO)(PMe3) → RhCp(PMe3)⁺ + CO + 2 e⁻, at 8.01 eV. It's the lowest in the other methods too.", "In ωB97M-V the lowest dissociative attachment here is e⁻ + RhCp(CO)(PMe3) → RhCp(CO)⁻ + PMe3, at 1.02 eV. It's the lowest in the other methods too."]}, "structures": [{"species": "RhCp(CO)(PMe3)", "spin": "singlet", "in_ωB97X-D3(BJ)": {"parts": [{"part": "Rh", "count": 1, "Hirshfeld_charge_e": 0.13}, {"part": "Cp", "count": 1, "distances_Å": {"Rh–C": [2.241, 2.277, 2.282, 2.309, 2.309]}, "Hirshfeld_charge_e": -0.18}, {"part": "CO", "count": 1, "distances_Å": {"Rh–C": 1.823}, "Hirshfeld_charge_e": -0.16}, {"part": "PMe3", "count": 1, "distances_Å": {"Rh–P": 2.212}, "Hirshfeld_charge_e": 0.22}], "angles_degrees": {"C–Rh–Cp": [140], "C–Rh–P": [87], "Cp–Rh–P": [132]}, "zero_point_energy_eV": 5.694, "atoms_Å": "Rh 0.000 0.000 0.000; C -0.679 -0.901 1.983; C 0.521 -0.126 2.213; C 0.233 1.230 1.940; C -1.116 1.287 1.457; C -1.700 -0.021 1.563; H -0.787 -1.971 2.158; H 1.465 -0.518 2.592; H 0.919 2.070 2.034; H -1.645 2.193 1.162; H -2.728 -0.287 1.323; C -0.187 0.734 -1.658; O -0.280 1.165 -2.726; C 2.716 -1.016 -1.851; P 1.233 -1.570 -0.954; C 1.913 -2.802 0.202; C 0.402 -2.611 -2.194; H 2.413 -0.332 -2.657; H 3.273 -1.863 -2.281; H 3.364 -0.459 -1.159; H 2.553 -2.294 0.937; H 2.503 -3.564 -0.330; H 1.088 -3.290 0.740; H 1.079 -3.375 -2.607; H -0.465 -3.099 -1.726; H 0.032 -1.971 -3.008"}}, {"species": "RhCp(CO)(PMe3)⁺", "spin": "doublet", "⟨S²⟩_in_ωB97M-V": 0.75, "starts_relaxed": {"by the learned potential": 32, "by DFT": 3}, "in_ωB97X-D3(BJ)": {"parts": [{"part": "Rh", "count": 1, "Hirshfeld_charge_e": 0.3, "Hirshfeld_spin": 0.62}, {"part": "Cp", "count": 1, "distances_Å": {"Rh–C": [2.195, 2.227, 2.236, 2.244, 2.264]}, "Hirshfeld_charge_e": 0.2, "Hirshfeld_spin": 0.27}, {"part": "CO", "count": 1, "distances_Å": {"Rh–C": 1.911}, "Hirshfeld_charge_e": 0.05, "Hirshfeld_spin": 0.06}, {"part": "PMe3", "count": 1, "distances_Å": {"Rh–P": 2.289}, "Hirshfeld_charge_e": 0.45, "Hirshfeld_spin": 0.05}], "angles_degrees": {"C–Rh–Cp": [132], "C–Rh–P": [92], "Cp–Rh–P": [130]}, "zero_point_energy_eV": 5.716, "atoms_Å": "Rh 0.000 0.000 0.000; C -1.056 -1.068 1.644; C 0.172 -0.492 2.132; C 0.049 0.930 2.064; C -1.190 1.231 1.438; C -1.890 -0.008 1.209; H -1.303 -2.130 1.616; H 1.001 -1.039 2.580; H 0.805 1.654 2.369; H -1.576 2.228 1.227; H -2.884 -0.110 0.774; C -0.558 0.643 -1.710; O -0.939 1.003 -2.716; C 2.542 -1.146 -2.005; P 1.180 -1.713 -0.956; C 1.947 -2.836 0.237; C 0.173 -2.775 -2.016; H 2.149 -0.532 -2.828; H 3.084 -2.006 -2.426; H 3.238 -0.534 -1.414; H 2.660 -2.281 0.864; H 2.483 -3.640 -0.290; H 1.177 -3.283 0.882; H 0.782 -3.591 -2.433; H -0.654 -3.202 -1.432; H -0.251 -2.186 -2.842"}}, {"species": "RhCp(CO)(PMe3)⁻", "spin": "doublet", "⟨S²⟩_in_ωB97M-V": 0.76, "starts_relaxed": {"by the learned potential": 28, "by DFT": 3}, "in_ωB97X-D3(BJ)": {"parts": [{"part": "Rh", "count": 1, "Hirshfeld_charge_e": 0.07, "Hirshfeld_spin": 0.52}, {"part": "Cp", "count": 1, "distances_Å": {"Rh–C": [2.381, 2.526, 2.534, 2.76, 2.765]}, "Hirshfeld_charge_e": -0.64, "Hirshfeld_spin": 0.18}, {"part": "CO", "count": 1, "distances_Å": {"Rh–C": 1.836}, "Hirshfeld_charge_e": -0.38, "Hirshfeld_spin": 0.2}, {"part": "PMe3", "count": 1, "distances_Å": {"Rh–P": 2.188}, "Hirshfeld_charge_e": -0.06, "Hirshfeld_spin": 0.1}], "angles_degrees": {"C–Rh–Cp": [139], "C–Rh–P": [95], "Cp–Rh–P": [126]}, "zero_point_energy_eV": 5.555, "atoms_Å": "Rh 0.000 0.000 0.000; C -0.893 1.349 2.237; C -1.991 0.546 1.840; C -1.569 -0.812 1.817; C -0.198 -0.845 2.217; C 0.223 0.497 2.467; H -0.884 2.439 2.295; H -2.975 0.913 1.537; H -2.188 -1.678 1.575; H 0.396 -1.745 2.393; H 1.213 0.807 2.808; C -0.094 0.899 -1.599; O 0.076 1.216 -2.719; C 3.034 -1.656 0.163; P 1.413 -1.515 -0.704; C 0.898 -3.283 -0.632; C 2.002 -1.442 -2.438; H 3.565 -0.697 0.068; H 3.666 -2.469 -0.236; H 2.846 -1.830 1.233; H 0.621 -3.528 0.404; H 1.688 -3.976 -0.974; H 0.001 -3.412 -1.257; H 2.709 -2.255 -2.673; H 1.133 -1.497 -3.111; H 2.482 -0.467 -2.610"}}], "notes_on_the_results": {"doubts": ["ωB97M-V lies 0.36 eV outside the other functionals' range for e⁻ + RhCp(CO)(PMe3) → RhCp(PMe3)⁻ + CO (and over 0.3 eV for 1 more threshold), so the main value is unsure. In smaller compounds of transition metals where it did so, CCSD(T) usually lay towards the others.", "The singlet of RhCp(PMe3) lies too close to its triplet to be sure of its spin.", "The methods disagree on the spin of RhCp(CO): the triplet is lower in r²SCAN-D4, by up to 0.03 eV. The relaxed RhCp(CO) is taken as the singlet in every method."]}, "run_times": ["ωB97X-D3(BJ) relaxations of a neutral species, with its vibrations, and its single points in four functionals and with spin–orbit coupling, and its ions at that structure, its Hartree–Fock orbitals and its dipole in small fields, in PySCF, 2 runs (24 to 26 atoms): 1,860 to 2,794 s each on 16 vCPUs (AMD EPYC, Intel Xeon).", "search over the ions' shapes, conformers and spins, with the learned potential OrbMol-v2, 6 runs (10 to 26 atoms): 28 to 267 s each on 4 vCPUs (AMD EPYC).", "ωB97X-D3(BJ) relaxations of a cation, with its vibrations, and its single points in four functionals and with spin–orbit coupling, in PySCF, 2 runs (24 to 26 atoms): 1,384 to 3,733 s each on 16 vCPUs (AMD EPYC).", "ωB97X-D3(BJ) relaxations of an anion, with its vibrations, and its single points in four functionals and with spin–orbit coupling, in PySCF, 2 runs (24 to 26 atoms): 3,164 to 4,788 s each on 16 vCPUs (AMD EPYC).", "search over shapes, conformers and spins, with the learned potential OrbMol-v2 (16 atoms): 29 s on 4 vCPUs (AMD EPYC).", "ωB97X-D3(BJ) relaxations of a neutral species, with its vibrations, and its single points in four functionals and with spin–orbit coupling, and its ions at that structure, its Hartree–Fock orbitals and its dipole in small fields, in PySCF, 2 runs (13 to 16 atoms): 1,160 to 2,192 s each on 8 vCPUs (AMD EPYC, Intel Xeon).", "ωB97X-D3(BJ) relaxations of a cation, with its vibrations, and its single points in four functionals and with spin–orbit coupling, in PySCF, 2 runs (13 to 16 atoms): 653 to 851 s each on 8 vCPUs (AMD EPYC, Intel Xeon).", "ωB97X-D3(BJ) relaxations of an anion, with its vibrations, and its single points in four functionals and with spin–orbit coupling, in PySCF, 2 runs (13 to 16 atoms): 1,451 to 1,712 s each on 8 vCPUs (AMD EPYC, Intel Xeon).", "ωB97X-D3(BJ) relaxations of a neutral species, with its vibrations, and its single points in four functionals and with spin–orbit coupling, and its ions at that structure, its Hartree–Fock orbitals and its dipole in small fields, in PySCF, 3 runs (2 to 13 atoms): 21 to 519 s each on 4 vCPUs (AMD EPYC).", "ωB97X-D3(BJ) relaxations of a cation, with its vibrations, and its single points in four functionals and with spin–orbit coupling, in PySCF, 3 runs (2 to 13 atoms): 26 to 537 s each on 4 vCPUs (AMD EPYC).", "ωB97X-D3(BJ) relaxations of an anion, with its vibrations, and its single points in four functionals and with spin–orbit coupling, in PySCF (10 atoms): 441 s on 4 vCPUs (AMD EPYC).", "ωB97X-D3(BJ) relaxations of an anion, in PySCF, 2 runs (2 to 13 atoms): 14 to 48 s each on 4 vCPUs (AMD EPYC)."]}